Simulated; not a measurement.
{"formula": "CaBr2·6H2O", "space_group": "P321", "property": "lattice thermal conductivity", "of": {"temperature_K": 600}, "method": {"name": "the phonons' Boltzmann equation with three-phonon, four-phonon and isotope scattering, and wave-like tunnelling between branches, on forces from r²SCAN+rVV10", "program": "The DFT code, phono3py 4.13 and FourPhonon 1.3, with our own scripts for the force constants", "known_error": "In our tests near 300 K, some in PBEsol, crystals that were too anharmonic for this method or had imaginary modes came out at 0.3 to 4 times the measured value."}, "notes": ["An element's sites are numbered in the order in which the structure lists them.", "Wavevectors q are in the reciprocal axes of the conventional cell.", "The remaining notes are on the crystal's structure and ground state.", "The gap in r²SCAN+rVV10 is typically 20 to 30% too narrow, by our tests."], "caution": "Some of these results are doubtful; see the notes after them.", "values": {"conductivity_W_per_m_K": null}, "structure": {"cell": {"a": 8.053, "c": 3.903}, "sites": [["Ca", "1a", 0, 0, 0], ["O", "3e", 0.3015, 0, 0], ["O", "3f", 0.7952, 0, 0.5], ["H", "6g", 0.0968, 0.4229, 0.0984], ["H", "6g", 0.1097, 0.7759, 0.5286], ["Br", "2d", "1/3", "2/3", 0.4447]], "relaxed_in": "r²SCAN+rVV10", "starting_structure": "a measured one from the Crystallography Open Database"}, "ground_state": {"method": "r²SCAN+rVV10", "program": "dft", "energy_above_hull_meV_per_atom": 0, "magnetic_order": "none"}, "notes_on_the_results": {"notes": ["The conductivity isn't settled, since at 600 K the calculated widths of its phonons are on average 88.4% of their frequencies, counting none as over 100%, and we trust this perturbation theory only up to 8%. Without four-phonon scattering, whose calculated rates are unsure once they are so high, the mean width would be 13.2%. The fitted force constants give no imaginary phonon.", "Much of the heat would pass by tunnelling between modes, which this method overestimates in a crystal of weakly bound layers, chains or molecules. The solution itself came to 3.16 W/(m K), as a mean over directions. That and the figures below may be far off, and count as no values. In our tests, crystals that were too anharmonic mostly came out at 0.4 to 0.9 times their measured conductivities, but CuI at 4 times. The force constants were fitted to the forces in 68 randomly displaced supercells, with Born charges found by perturbation theory with r²SCAN.", "By direction, the solution came to 4.21 W/(m K) in the plane of a and b, and 1.06 along c. The lowest isn't settled, since much of it is tunnelling between modes, which this method overestimates across weakly bound layers or chains. The middle principal value, 4.21, may be too high, since 99% of it is tunnelling between modes, which this method overestimates across weakly bound chains or molecules.", "The heat capacity is 2.78 MJ/(m³ K). In displacements as large as classical thermal motion's, the cubic forces are 28% of the harmonic ones. The strongest bonds set that figure, which says little of a loosely held atom. Over all the modes, most of which carry little heat, the phonons' widths are on average 88.4% of their frequencies, and would be 13.2% without four-phonon scattering. Four-phonon collisions make 81% of the scattering of those that carry the heat.", "Half of the heat is carried by phonons below 40 cm⁻¹, and nine tenths below 119, in a spectrum that reaches 3637 and whose widest gap runs from 1652 to 3506. Half is carried by free paths of over 0.99 nm, in modes that hold 0.40% of the heat capacity. Half is carried by phonons that are faster than 2.2 km/s, and half by those that live longer than 0.39 ps. These medians follow whichever modes still carry the heat, so more scattering can raise them.", "By frequency, in steps of 20 cm⁻¹ from zero, the shares of the heat are 8, 38, 28, 6, 6, 4, 4 and 1%, with 5% above 160. By branch, counted from the lowest at each wavevector, the first 6 carry 19, 34, 22, 1, 2 and 1%, and the other 57 together 21%.", "These are the 8 modes with the largest shares of the heat on this mesh of 325 wavevectors, each with its number of equivalent wavevectors, its frequency, speed and lifetime, and their joint share: branch 2 at q = (1/5, 0, 0), ×6, 22 cm⁻¹, 2.2 km/s, 2.4 ps, 13.2%; branch 3 at q = (1/5, 0, 0), ×6, 40 cm⁻¹, 3.8 km/s, 0.60 ps, 9.8%; branch 1 at q = (0, 0, 1/13), ×2, 14 cm⁻¹, 2.4 km/s, 3.1 ps, 4.6%; branch 2 at q = (1/5, 0, 1/13), ×6, 28 cm⁻¹, 2.3 km/s, 0.90 ps, 4.4%; branch 2 at q = (0, 1/5, 1/13), ×6, 29 cm⁻¹, 2.4 km/s, 0.74 ps, 3.8%; branch 3 at q = (0, 0, 1/13), ×2, 26 cm⁻¹, 3.9 km/s, 0.98 ps, 3.7%; branch 3 at q = (1/5, 0, 1/13), ×6, 46 cm⁻¹, 3.2 km/s, 0.32 ps, 3.1%; branch 3 at q = (0, 1/5, 1/13), ×6, 46 cm⁻¹, 3.3 km/s, 0.27 ps, 2.7%. The modes nearest Γ also stand for the longer waves that the mesh misses, so their shares, and those of the lowest frequencies, depend on the mesh. The four-phonon rates are sampled at random, so the lifetime and share of a mode that is scattered mostly that way can be far off.", "It would be 16% higher without four-phonon scattering, the same with one isotope of each element, and the same by relaxation times, which treat every collision as resisting the flow. Tunnelling between modes gives 98% of it, or 3.1 W/(m K), which is left out of the shares of the heat above. In grains of 100 nm, whose walls scatter every phonon, it is 3.16 W/(m K), or 100% as much. Of the heat in those grains, tunnelling aside, half is carried below 40 cm⁻¹ and nine tenths below 120, and the lowest three branches carry 75%. Tunnelling isn't calculated again for the mean values without four-phonon scattering, with one isotope of each element and in grains, but is held at 3.1 W/(m K).", "By the fitted force constants, the lowest optical mode at Γ is 60 cm⁻¹, moving the atoms mostly along c, with 100% of its kinetic energy on Br; and the lowest mode of the waves that double the cell, at M, is 36 cm⁻¹, moving the atoms mostly perpendicular to c, with 46% of its kinetic energy on Br, 32% on O (18% on O2 and 14% on O1) and 19% on Ca. Under 40 cm⁻¹ the fit can be off by tens of cm⁻¹, and can hide a weak instability.", "At 600 K its phonons are strongly damped. Heat then also shifts their frequencies, which is left out, and can change the value by a third or more. The widths and the four-phonon share may be too high, and the conductivity too low, since the crystal has stiff bonds, with phonons up to 3637 cm⁻¹, and where such bonds swing, as in a molecular ion, this method can overstate four-phonon scattering. Hydrogen's zero-point motion is large, and its effect on the force constants is left out. In our test, r²SCAN gave LiH 1.5 times its measured conductivity, and NaH 3 times a pressed pellet's.", "A separate calculation of its harmonic spectrum, by frozen waves, found no imaginary mode at its own wavevectors.", "The remaining notes are on the crystal's structure and ground state.", "Its volume ends 5% smaller than in the measured structure from which it began. The calculation leaves out thermal and zero-point expansion."]}, "run_times": {"this_property": ["Drawing of randomly displaced supercells: 2 s on 4 vCPUs (Intel Xeon).", "r²SCAN+rVV10 single point, 72 runs: from 6 s (63 atoms, 2×2×2 k-mesh) to 16 s (105 atoms, 2×2×2 k-mesh) on 16 vCPUs, summing to 11 min.", "r²SCAN DFPT permittivity and Born charges with their ground state (21 atoms, 45 k-points, further k-points of its own for the field's response): 13 s on 16 vCPUs (Intel Xeon).", "phono3py and FourPhonon, phonon Boltzmann transport with three-phonon scattering and randomly sampled four-phonon processes, after a fit of force constants to given forces (21 atoms, 325 three-phonon q-points): 4.5 min on 16 vCPUs (Intel Xeon).", "Together these used 4.2 vCPU-hours."]}}